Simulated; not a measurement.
{"material": "amorphous Si₅₉P₂₅Al₁₆ oxide", "family": "silicate glasses and oxynitrides", "design": {"base": "Si", "second": "P", "second_percent": 25, "third": "Al", "third_percent": 16, "fourth": null, "fourth_percent": 0, "nitrogen": 0}, "nominal_atomic_percent": {"Al": 5.25, "O": 67.16, "P": 8.21, "Si": 19.38}, "method": "One cell of this glass, which learned potentials quenched from the melt and DFT then relaxed. One cell's values scatter about the glass's. Springs kept the hot anions from pairing. So fast a quench leaves more disorder than a real glass has, and the composition may really crystallise or unmix. VASP then calculated the cells in r²SCAN+rVV10 at one k-point, without spin. A cell counts as relaxed if no force is over 0.15 eV/Å. A learned potential proposes how the ions follow a strain or a field, and directions in which it slides are pinned. That can leave one cell's modulus a fifth too high. The moduli are Voigt's averages, an upper bound. Neighbours are counted within 1.32 times the cation's usual distance to its three nearest anions, and their means are over the cations. The mean bond length averages each kind of bond's median. The formation energy is from the elements' crystals and molecules, whose runs had their own cutoff and k-meshes, with no correction. The electrons' responses are plain r²SCAN's. The spectrum is of independent electrons on a finer mesh, with the empty bands raised by HSE06's shift. Tauc's line is fitted where α is 30,000 to 200,000 per cm, and no gap is given where it ends well below the cells' lowest transitions. The index is at 633 nm, from ε∞ in a finite field, with that spectrum's dispersion.", "check_against_measurements": {"summary": "Against measurements on dense films and bulk glasses of oxides and oxynitrides, this method's mean error, and its root-mean-square error in a change, were: density 1% low and 5% (45 cases); Young's modulus 18% low and 21% (29 cases); index 1% high and 3% (34 cases); dielectric constant κ 3% low and 37% (76 cases); Tauc gap 13% low and 23% (31 cases, and 1 with no value). Over amorphous materials of all sorts, they were 1% high and 2% for 50 bond lengths, and 1% high and 13% for 53 coordination numbers. No formation energy or thermal conductivity was compared.", "properties": {"density": {"bar": "met", "least_change_taken_as_resolved": "12%"}, "Young's modulus": {"bar": "missed, with an error in a change of 21% (23% among films), against a bar of 11% and 64% for predicting no change", "least_change_taken_as_resolved": "26%"}, "refractive index": {"bar": "missed, with an error in a change of 4.1% among films, against a bar of 3.5% and 19% for predicting no change", "least_change_taken_as_resolved": "7%"}, "dielectric constant κ": {"bar": "missed, with an error in a change of 37% (45% among films), against a bar of 15% and 90% for predicting no change", "least_change_taken_as_resolved": "57%"}, "Tauc gap": {"bar": "missed, with an error in a change of 23%, against a bar of 9% and 39% for predicting no change", "least_change_taken_as_resolved": "26%"}, "mean bond length": {"bar": "missed, with an error in a change of 2.7% among films, against a bar of 2% and 22% for predicting no change", "least_change_taken_as_resolved": "4%"}, "mean coordination number": {"bar": "missed, with an error in a change of 13% (15% among films), against a bar of 10% and 69% for predicting no change", "least_change_taken_as_resolved": "17%"}}}, "atoms_in_the_cell": {"Al": 5, "O": 70, "P": 9, "Si": 20}, "density_g_per_cm3": 2.28, "youngs_modulus_gpa": 58.511, "mean_coordination": 4.029, "mean_bond_length_angstrom": 1.616, "formation_energy_ev_per_atom": -2.825, "static_dielectric_constant": 3.929, "refractive_index": 1.471, "tauc_gap_ev": 7.691, "bulk_modulus_gpa": 28.741, "shear_modulus_gpa": 25.205, "electronic_dielectric_constant": 2.14, "hse06_gap_between_levels_at_gamma_ev": 6.042, "failures": [], "structure_from_the_learned_potential": {"cubic_cell_side_angstrom": 11.49, "positions_angstrom": {"Al": [[7.943, 3.759, 8.435], [2.378, 1.919, 6.239], [2.228, 4.148, 8.618], [4.789, 10.703, 10.376], [10.658, 0.307, 2.396]], "O": [[3.591, 0.405, 9.912], [6.38, 1.368, 2.195], [1.42, 7.929, 2.227], [8.05, 7.504, 8.942], [10.337, 10.538, 10.515], [8.7, 0.623, 6.056], [5.615, 6.443, 2.725], [9.629, 8.228, 7.072], [9.567, 4.549, 8.542], [8.453, 2.712, 3.205], [3.205, 0.814, 2.361], [7.949, 5.807, 3.701], [5.044, 10.515, 2.202], [5.942, 11.322, 6.701], [11.477, 8.5, 0.02], [1.069, 3.897, 4.437], [2.945, 2.289, 4.64], [7.602, 10.579, 1.707], [5.485, 10.038, 8.959], [7.309, 10.814, 4.521], [3.333, 1.24, 7.545], [7.85, 11.113, 8.457], [8.137, 3.323, 0.839], [9.966, 7.251, 4.794], [10.288, 4.009, 1.949], [10.337, 0.199, 7.955], [11.031, 4.192, 6.582], [2.054, 2.959, 2.372], [3.391, 4.652, 3.702], [6.858, 4.383, 7.272], [9.988, 6.578, 2.296], [2.621, 2.676, 9.447], [2.085, 3.623, 6.859], [10.785, 10.317, 1.541], [7.194, 9.039, 7.083], [3.904, 9.397, 11.27], [2.552, 10.015, 3.273], [8.316, 8.383, 3.026], [2.903, 7.677, 7.344], [0.369, 5.956, 0.716], [6.764, 5.593, 0.569], [9.499, 9.858, 5.371], [5.324, 6.606, 7.515], [0.581, 4.8, 8.812], [6.667, 8.212, 0.995], [5.789, 5.583, 5.203], [0.082, 9.158, 4.221], [6.18, 3.88, 3.213], [5.861, 0.036, 11.428], [7.358, 4.124, 10.002], [8.429, 2.149, 8.115], [0.8, 1.234, 6.434], [3.336, 5.394, 8.728], [9.339, 5.406, 11.453], [7.741, 6.745, 6.514], [0.742, 0.891, 2.899], [11.179, 2.566, 8.478], [4.551, 11.325, 4.535], [0.447, 8.381, 6.532], [9.541, 0.226, 3.745], [4.166, 7.652, 9.593], [1.379, 6.001, 6.092], [1.331, 0.583, 8.921], [4.482, 6.994, 0.473], [2.253, 7.461, 11.203], [6.395, 1.734, 4.77], [2.361, 7.952, 4.74], [9.12, 8.82, 0.492], [9.877, 1.608, 1.468], [1.514, 1.339, 0.507]], "P": [[8.806, 11.101, 4.901], [1.822, 1.422, 1.928], [9.205, 2.893, 1.856], [8.208, 7.872, 7.533], [3.707, 7.927, 11.013], [10.421, 9.666, 0.18], [10.911, 4.055, 8.151], [2.493, 3.511, 3.783], [2.761, 1.221, 8.988]], "Si": [[9.03, 7.006, 3.526], [0.154, 1.084, 7.889], [1.786, 7.562, 6.194], [6.009, 0.191, 5.152], [10.379, 5.507, 1.189], [0.977, 7.472, 0.762], [6.793, 2.411, 3.351], [6.216, 11.399, 1.467], [5.933, 6.804, 1.199], [10.567, 8.558, 5.604], [8.805, 0.676, 7.736], [6.571, 10.333, 7.857], [7.881, 4.677, 11.357], [3.809, 10.987, 3.119], [1.528, 8.79, 3.621], [7.941, 9.012, 1.581], [6.356, 5.414, 3.727], [3.917, 6.776, 8.226], [6.427, 5.782, 6.674], [1.012, 4.495, 5.937]]}}, "structure_relaxed_by_dft": {"cubic_cell_side_angstrom": 11.512, "positions_angstrom": {"Al": [[7.974, 3.773, 8.448], [2.396, 1.918, 6.253], [2.243, 4.145, 8.632], [4.794, 10.73, 10.396], [10.665, 0.312, 2.402]], "O": [[3.594, 0.394, 9.922], [6.395, 1.37, 2.204], [1.419, 7.945, 2.239], [8.057, 7.513, 8.935], [10.358, 10.546, 10.538], [8.73, 0.606, 6.065], [5.612, 6.447, 2.719], [9.63, 8.266, 7.074], [9.602, 4.543, 8.558], [8.468, 2.722, 3.217], [3.199, 0.808, 2.389], [7.955, 5.83, 3.692], [5.053, 10.541, 2.209], [5.962, 11.35, 6.715], [11.491, 8.519, 0.048], [1.076, 3.898, 4.445], [2.955, 2.302, 4.656], [7.613, 10.603, 1.709], [5.5, 10.065, 8.982], [7.326, 10.837, 4.53], [3.339, 1.232, 7.561], [7.866, 11.155, 8.473], [8.153, 3.336, 0.861], [9.985, 7.264, 4.797], [10.295, 4.025, 1.965], [10.36, 0.199, 7.971], [11.061, 4.175, 6.601], [2.053, 2.946, 2.393], [3.393, 4.652, 3.694], [6.891, 4.423, 7.296], [10.001, 6.595, 2.296], [2.635, 2.67, 9.457], [2.093, 3.622, 6.874], [10.783, 10.348, 1.54], [7.216, 9.078, 7.1], [3.927, 9.411, 11.284], [2.568, 10.02, 3.297], [8.334, 8.409, 3.032], [2.9, 7.679, 7.349], [0.369, 5.969, 0.724], [6.778, 5.601, 0.566], [9.51, 9.871, 5.357], [5.333, 6.634, 7.53], [0.593, 4.785, 8.823], [6.682, 8.222, 1.003], [5.805, 5.597, 5.213], [0.08, 9.184, 4.231], [6.197, 3.89, 3.218], [5.865, 0.039, 11.452], [7.393, 4.098, 10.027], [8.452, 2.166, 8.093], [0.813, 1.242, 6.452], [3.348, 5.396, 8.733], [9.353, 5.408, 11.485], [7.74, 6.795, 6.507], [0.736, 0.884, 2.889], [11.201, 2.561, 8.498], [4.567, 11.353, 4.545], [0.437, 8.393, 6.542], [9.551, 0.225, 3.751], [4.14, 7.665, 9.606], [1.357, 6.003, 6.11], [1.337, 0.587, 8.939], [4.504, 7.012, 0.447], [2.265, 7.497, 11.249], [6.42, 1.737, 4.78], [2.348, 7.949, 4.751], [9.138, 8.841, 0.498], [9.89, 1.623, 1.486], [1.545, 1.338, 0.512]], "P": [[8.823, 11.117, 4.905], [1.828, 1.417, 1.936], [9.22, 2.905, 1.872], [8.219, 7.902, 7.533], [3.715, 7.944, 11.03], [10.438, 9.682, 0.186], [10.943, 4.047, 8.167], [2.499, 3.512, 3.791], [2.768, 1.215, 9.003]], "Si": [[9.043, 7.026, 3.529], [0.158, 1.081, 7.905], [1.771, 7.563, 6.207], [6.026, 0.194, 5.164], [10.397, 5.519, 1.194], [0.977, 7.489, 0.772], [6.807, 2.419, 3.358], [6.226, 11.425, 1.471], [5.943, 6.813, 1.195], [10.582, 8.577, 5.608], [8.83, 0.685, 7.746], [6.587, 10.368, 7.88], [7.894, 4.676, 11.383], [3.817, 11.002, 3.134], [1.529, 8.803, 3.633], [7.953, 9.034, 1.583], [6.362, 5.428, 3.73], [3.919, 6.787, 8.235], [6.44, 5.812, 6.686], [1.016, 4.491, 5.949]]}}, "run_times": ["melt and quench on the learned potential PET-MAD-S 1.6 (with VASP's single points, to correct its pressure), 4 runs (100 to 104 atoms): 4,002 to 9,952 s each on 4 vCPUs (AMD EPYC, Intel Xeon).", "r²SCAN+rVV10 relaxation in VASP, 6 runs (98 to 104 atoms): 297 to 533 s each on 16 vCPUs (AMD EPYC, Intel Xeon).", "melt and quench on the learned potential PET-MAD-S 1.6, 2 runs (98 to 104 atoms): 4,109 to 7,243 s each on 4 vCPUs (AMD EPYC, Intel Xeon).", "r²SCAN response to a field in VASP, 3 runs (103 to 104 atoms): 1,157 to 1,673 s each on 16 vCPUs (AMD EPYC).", "r²SCAN response to a field in VASP (again, by damped steps, as the Born charges had missed their sum rule), 2 runs (103 to 104 atoms): 1,020 to 2,982 s each on 16 vCPUs (AMD EPYC).", "r²SCAN+rVV10 force constants in VASP, 3 runs (103 to 104 atoms): 464 to 1,005 s each on 16 vCPUs (AMD EPYC).", "r²SCAN+rVV10 elastic constants in VASP, 5 runs (98 to 104 atoms): 850 to 1,082 s each on 16 vCPUs (AMD EPYC, Intel Xeon).", "HSE06 levels in VASP, 3 runs (103 to 104 atoms): 134 to 196 s each on 16 vCPUs (AMD EPYC, Intel Xeon).", "r²SCAN optical spectrum in VASP, 3 runs (103 to 104 atoms): 366 to 651 s each on 16 vCPUs (AMD EPYC, Intel Xeon)."]}